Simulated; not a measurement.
{"formula": "V3Si2O5(OH)4", "space_group": "P31m", "property": "relaxed structure and formation energy", "method": {"name": "r²SCAN+U+rVV10 (U = 1 eV on V)", "program": "dft", "known_error": "On oxides and halides with a U in our tests, it missed measured formation enthalpies by 0.03 eV per atom and volumes by 2% on average. Its competing phases and elements may have used any of our builds. Put on one zero, their energies agreed within 0.13 meV per atom in nine of ten, but about one magnetic run in fifty ended in another state."}, "notes": ["The hull is built from a list of measured and predicted phases of these elements, in the same method. Most of those were relaxed by a learned potential and then loosely by DFT, which in a few left the potential's cell as it was.", "The energies of the metals with a U, and of O₂, F₂ and Cl₂, each have a shift that is fitted to measured formation enthalpies.", "The formation energy leaves out zero-point energy, which matters with so much hydrogen.", "A label such as H1 counts that element's sites, in the structure's order.", "Our list of phases has no other structure of this formula, so none was compared.", "Its gap is called direct or indirect in the zone of the magnetic cell, which is twice as large as the crystal's primitive cell and folds its bands.", "In our tests on oxides, the gap in r²SCAN with a U missed measured ones by 0.5 eV on average, and was about as often too wide as too narrow.", "r²SCAN+U+rVV10 can choose the wrong magnetic order, or give one to a crystal that really has none."], "caution": "Some of these results are doubtful; see the notes after them.", "values": {"formation_energy_eV_per_atom": -2.14, "energy_above_hull_meV_per_atom": 42, "band_gap_eV": 0.82, "gap_is_direct": false, "least_direct_gap_eV": 1.04, "density_g_per_cm3": 3.26, "volume_Å3_per_atom": 10.1, "magnetic_order": "antiferromagnetic", "kind_of_order_is_decided_in_this_method": false, "net_moment_μB_per_formula_unit": 0.0, "dimensions_of_bonding": 2, "is_polar": true, "nearest_neighbours_Å": {"H–O": 0.96, "Si–O": 1.6, "V–O": 2.09}, "neighbours": {"V": "6 O (3 at 2.09, 1 at 2.13 and 2 at 2.16 Å) [VO₆ octahedron, angles 86 to 95°]", "H1": "1 O at 0.96 Å, facing 3 O at 2.90 Å (O–H···O 116°, beyond van der Waals contact)", "H2": "1 O at 0.96 Å, facing 1 O at 2.06 Å (O–H···O 161°)", "Si": "4 O (1 at 1.60 and 3 at 1.65 Å) [SiO₄ tetrahedron]", "O1 and O4": "1 H at 0.96 Å and 3 V at 2.09 to 2.13 Å", "O2": "1 Si at 1.60 Å and 3 V at 2.16 Å", "O3": "2 Si at 1.65 Å (138° apart)"}, "shortest_distances_of_other_pairs_Å": {"V–V": 3.07, "Si–Si": 3.08, "V–Si": 3.33}, "lowest_mixture_of_other_formulas": [{"formula": "V2SiO5", "space_group": "Fddd", "share_of_atoms": 0.444, "formation_energy_eV_per_atom": -2.744, "structure_is_from": "Alexandria"}, {"formula": "VO(OH)", "space_group": "Pnma", "share_of_atoms": 0.222, "formation_energy_eV_per_atom": -2.016, "structure_is_from": "the Materials Project"}, {"formula": "SiO2", "space_group": "P3_221", "share_of_atoms": 0.167, "formation_energy_eV_per_atom": -3.09, "structure_is_from": "the Materials Project"}, {"formula": "H2", "share_of_atoms": 0.167}], "energy_above_that_mixture_meV_per_atom": 42}, "structure": {"cell": {"a": 5.339, "c": 7.365}, "sites": [["V", "3c", 0.3324, 0, 0], ["H", "1a", 0, 0, 0.2909], ["H", "3c", 0.657, 0, 0.7213], ["Si", "2b", "1/3", "2/3", 0.3826], ["O", "1a", 0, 0, 0.1603], ["O", "2b", "1/3", "2/3", 0.166], ["O", "3c", 0.5117, 0, 0.4626], ["O", "3c", 0.6664, 0, 0.8519]], "relaxed_in": "r²SCAN+U+rVV10 (U = 1 eV on V)", "before_relaxation": {"source": "a calculated one from the Open Quantum Materials Database", "space_group": "P31m", "cell": {"a": 5.404, "c": 7.211}, "sites": [["V", "3c", 0.3324, 0, 0], ["H", "1a", 0, 0, 0.3006], ["H", "3c", 0.6523, 0, 0.7156], ["Si", "2b", "1/3", "2/3", 0.3919], ["O", "1a", 0, 0, 0.1662], ["O", "2b", "1/3", "2/3", 0.1703], ["O", "3c", 0.5154, 0, 0.474], ["O", "3c", 0.6665, 0, 0.8502]]}}, "notes_on_the_results": {"notes": ["DFT reaches this structure both by itself and after a learned potential has taken the relaxation's first steps. No distortion of lower symmetry was looked for, except any that an order of spins or orbitals brings, so the crystal may be unstable against one.", "Through its 6 O, V shares edges with 6 V, and corners with 2 Si. Through its 4 O, Si shares corners with 3 V and 3 Si (Si–O–Si 138°).", "The strongest bonds, judged by their lengths, form layers, and the shortest contact between those is H–O at 2.06 Å. Between atoms other than H it is O–O at 2.98 Å.", "The formation energy is relative to V's fitted energy, H₂ molecules, diamond Si and O₂'s fitted energy.", "The magnetic order is undecided, since the lowest states are too close to rank with confidence.", "A non-collinear magnetic order, of which none was calculated, is likely to be lower.", "In its magnetic order, a distortion strains the crystal by up to 1.8% and shifts atoms by up to 0.02 Å, which is averaged out in the structure that is given.", "Occupations of the d shells' natural orbitals, out of 1 for each spin, with U = 1 eV on V: V, majority 0.99, 0.98, 0.97, 0.15, 0.14 and minority 0.13, 0.12, 0.05 × 2, 0.03."]}, "run_times": {"relaxation_and_ground_state": ["The learned potential PET-OMat, first guess at the structure, which DFT may not use (18 atoms): 10 s on 4 vCPUs (Intel Xeon).", "r²SCAN+U+rVV10 single point, 8 runs (18 atoms): from 4 s (81 k-points, light settings) to 10 s (81 k-points, spin-polarised) on 4 vCPUs (AMD EPYC), summing to 61 s.", "r²SCAN+U+rVV10 single point, 12 runs (spin-polarised): from 6 s (36 atoms, 50 k-points, light settings) to 52 s (36 atoms, 48 k-points, light settings) on 16 vCPUs, summing to 3.9 min.", "r²SCAN+U+rVV10 search for the lowest filling of the orbitals, 2 runs (18 atoms, 18 k-points, spin-polarised, light settings): 16 to 17 s each on 4 vCPUs (AMD EPYC).", "r²SCAN+U+rVV10 relaxation, 7 runs (spin-polarised): from 9 s (18 atoms, 81 k-points, 6 steps) to 2.2 min (36 atoms, 96 k-points, 2 steps) on 16 vCPUs, summing to 5.0 min.", "r²SCAN+U+rVV10 single point with band energies, 3 runs (36 atoms, 96 k-points, spin-polarised): from 45 s (bands at 9 k-points) to 5.4 min (bands at 125 k-points) on 16 vCPUs (Intel Xeon), summing to 7.0 min.", "Together these used 4.3 vCPU-hours."]}}